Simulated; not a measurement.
{"formula": "AuPuI6", "space_group": "P-1", "property": "electric field gradients and quadrupole couplings", "method": {"name": "r²SCAN+rVV10", "program": "dft", "known_error": "These runs use the DFT code's usual PAW data, as the ground state did."}, "notes": ["The gradients are for atoms at rest. Vzz is the tensor's principal value of largest size. A coupling is the size of eQVzz/h, for the isotope's tabulated quadrupole moment Q (Stone, IAEA, INDC(NDS)-0833, 2021). A site's number counts its element's sites in the structure's order.", "Spin–orbit coupling is left out, which can move the gradients at and beside Au, Pu and I. In our tests it moved some heavy elements' by next to nothing, and Bi's in Bi₂Se₃ by over half.", "The gradients are those of the magnetic state, whose order, uneven filling of the orbitals or slight distortion can give a site a gradient or an asymmetry that the structure's symmetry forbids. Where it makes a site's atoms differ, the largest is given. An NQR line leaves out the hyperfine field of that order, which would split it.", "The remaining notes are on the crystal's structure and ground state.", "A partly filled 5f shell has several states in r²SCAN, and a calculation can end in one that is up to 0.1 eV per atom above the lowest, with another gap and another ranking of the magnetic orders.", "r²SCAN puts the filled 5f levels of plutonium too high and the empty ones too low, so the real gap may be much wider than r²SCAN's, as it was by 1.5 to 2 eV in our tests of three dioxides.", "The ground state's band edges weren't searched for again with spin–orbit coupling, so its gap with that may be too wide. The ground state's two gaps alone don't show whether spin–orbit coupling has inverted the bands.", "With spin–orbit coupling a gap in r²SCAN+rVV10 is usually too narrow, unless the bands are inverted, so it needn't be nearer the real one than the gap without.", "r²SCAN+rVV10 can choose the wrong magnetic order, or give one to a crystal that really has none."], "caution": "Some of these results are doubtful; see the notes after them.", "values": {"sites": {"Au": {"Vzz_1e21_V_per_m2": 13.3, "asymmetry": 0.04, "Vzz_axis": "at 88° to its shortest bond (to I)", "isotope": "197Au", "quadrupole_coupling_size_MHz": 176, "highest_NQR_line_MHz": 87.9}, "Pu": {"Vzz_1e21_V_per_m2": null}, "I1": {"Vzz_1e21_V_per_m2": 78.5, "asymmetry": 0.41, "isotope": "127I", "quadrupole_coupling_size_MHz": 1305, "highest_NQR_line_MHz": 380}, "I2": {"Vzz_1e21_V_per_m2": -18.5, "asymmetry": 0.89, "isotope": "127I", "quadrupole_coupling_size_MHz": 309, "highest_NQR_line_MHz": 83.0}, "I3": {"Vzz_1e21_V_per_m2": 76.5, "asymmetry": 0.37, "isotope": "127I", "quadrupole_coupling_size_MHz": 1273, "highest_NQR_line_MHz": 372}}}, "structure": {"cell": {"a": 5.13, "b": 8.922, "c": 7.27, "alpha": 86.83, "beta": 71.71, "gamma": 76.91}, "sites": [["Au", "1a", 0, 0, 0], ["Pu", "1c", 0, 0.5, 0], ["I", "2i", 0.0165, 0.818, 0.7195], ["I", "2i", 0.3555, 0.5104, 0.2785], ["I", "2i", 0.3113, 0.1707, 0.7581]], "relaxed_in": "r²SCAN+rVV10", "starting_structure": "a calculated one from the Alexandria database"}, "ground_state": {"method": "r²SCAN+rVV10", "program": "dft", "energy_above_hull_meV_per_atom": 35, "magnetic_order": "antiferromagnetic"}, "notes_on_the_results": {"notes": ["In 10²¹ V/m², Vzz comes out as −21.3 (asymmetry 0.60) at Pu. That isn't given as a value, since the f shell may be partly filled, and this calculation can't be relied on for which of its orbitals are filled.", "By Löwdin's projections in the DFT code, Au's d orbitals hold 9.53 electrons, and dxy + dx²−y² − (dxz + dyz)/2 − dz² is −0.37, with z along the axis of Vzz. These counts move charge from anions to cations, so they compare only between sites with like neighbours, and to about 0.03 electron. A positive imbalance makes Vzz more positive, but uneven p orbitals, which aren't counted, often outweigh it.", "The gradient at Au is less sure than the known error says. Those of linear gold(I) were 11 to 38% too small, and those of square-planar gold(III) up to 1.9 mm/s off, most of all where the measured one is near zero.", "Where the asymmetry is near 1, Vzz's sign and axis say little.", "The remaining notes are on the crystal's structure and ground state.", "The crystal's relaxation moved far from the starting structure.", "The ground state's moments on plutonium are the spins alone, without the orbital moments that spin–orbit coupling brings. The real moments on plutonium, and their order, may be quite different, or they may vanish."]}, "run_times": {"this_property": ["r²SCAN+rVV10 single point with electric field gradients (16 atoms, 72 k-points, spin-polarised): 5.0 min on 16 vCPUs (Intel Xeon).", "r²SCAN+rVV10 single point, with its SCF unconverged (16 atoms, 72 k-points, spin-polarised): 12 min on 16 vCPUs (Intel Xeon).", "r²SCAN+rVV10 single point (16 atoms, 72 k-points, spin-polarised): 11 min on 32 vCPUs (Intel Xeon).", "Together these used 11 vCPU-hours."]}}